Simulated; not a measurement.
{"formula": "Mg2SnSiAs4", "space_group": "I-4", "property": "surface energy and band edges", "of": {"face": "(0 0 1)", "terminations": ["half a plane of MgSn, with 2 As at 1.51 Å beneath it as cut", "half a plane of MgSn, with 2 As at 1.51 Å beneath it as cut"]}, "method": {"name": "r²SCAN+rVV10 on a slab, with HSE06 for the band edges that are marked so", "program": "dft", "known_error": "In our tests on ten faces, ionisation energies were on average 0.4 eV off in HSE06 and 0.8 in r²SCAN, and up to 1.1 and 1.7 too low (MgO), and seven faces' affinities 0.3 and 0.4 eV off on average, and up to 0.9 and 1.2; the surface energy is untested."}, "notes": ["The band edges are the crystal's own, and leave out the face's states in the gap, which either side may hold.", "The cut leaves half of one plane on each side, and a face that ends in a whole plane can have very different values.", "The cut breaks 5.6 Mg–As (2.59 Å) and 5.6 Sn–As (2.61 Å) bonds per nm², for the two new faces together.", "The slab's two sides end in the same planes, but their atoms may lie differently, so its energy and stress are their means, and any pair of numbers has one for each.", "The slab is bare and stoichiometric. A learned potential (PET-OMat) chose its cut and starting positions, from which r²SCAN+rVV10 relaxed it, with its middle held. A reconstruction may have been missed.", "The values leave out spin–orbit coupling.", "The remaining notes are on the crystal's structure and ground state.", "The gap in r²SCAN+rVV10 is typically 20 to 30% too narrow, by our tests."], "caution": "Some of these results are doubtful; see the notes after them.", "values": {"mean_surface_energy_J_per_m2": 0.95, "ionisation_energy_eV": [5.5, 5.55], "electron_affinity_eV": [3.91, 3.96], "ionisation_energy_hse06_eV": [5.65, 5.7], "electron_affinity_hse06_eV": [3.76, 3.8], "filled_surface_states_above_valence_top_eV": 0.39, "empty_surface_states_below_conduction_bottom_eV": 0.27, "mean_tensile_surface_stress_averaged_over_directions_N_per_m": 1.1, "outer_atoms_move_out_from_slab_middle_A": [{"Mg": -2.67, "Sn": 0.08}, {"Mg": -2.29, "Sn": -0.35}]}, "structure": {"cell": {"a": 5.979, "c": 11.294}, "sites": [["Mg", "2a", 0, 0, 0], ["Mg", "2c", 0, 0.5, 0.25], ["Sn", "2b", 0, 0, 0.5], ["Si", "2d", 0, 0.5, 0.75], ["As", "8g", 0.2297, 0.268, 0.8665]], "relaxed_in": "r²SCAN+rVV10", "starting_structure": "a calculated one from the Open Quantum Materials Database", "slab": {"atoms": 64, "thickness_A": 22.6, "surface_cell": {"a": 8.46, "b": 8.46, "gamma": 90.0}}}, "ground_state": {"method": "r²SCAN+rVV10", "program": "dft", "energy_above_hull_meV_per_atom": 3, "magnetic_order": "none"}, "notes_on_the_results": {"notes": ["Relaxing forms new As–As bonds of 2.49 Å.", "It moves Sn atoms by up to 3.0 Å, so the values are of a face that has rearranged, and may no longer end as it was cut.", "Another cut of this face gives 1.0 J/m², as the mean of its two sides."]}, "run_times": {"this_property": ["The learned potential PET-OMat, first guess at the structure, which DFT may not use (8 atoms): 11 s on 4 vCPUs (AMD EPYC).", "The learned potential PET-OMat, screening and relaxations of candidate slabs, 4 runs (at most 128 atoms): from 50 s (1 face) to 6.7 min (14 faces) on 16 vCPUs, summing to 10 min.", "r²SCAN+rVV10 single point, 31 runs: from 9 s (16 atoms, 40 k-points) to 5.0 min (64 atoms, 50 k-points, cell with vacuum) on 16 vCPUs (AMD EPYC), summing to 39 min.", "r²SCAN+rVV10 single point, 6 runs: from 9 s (8 atoms, 54 k-points) to 34 s (16 atoms, 40 k-points) on 4 vCPUs (AMD EPYC), summing to 2.0 min.", "r²SCAN+rVV10 relaxation in a fixed cell, 12 runs (cell with vacuum): from 26 s (24 atoms, 9 k-points, 7 steps) to 3.9 min (64 atoms, 21 k-points, 9 steps) on 16 vCPUs (AMD EPYC), summing to 22 min.", "r²SCAN+rVV10 single point with band energies, 3 runs (cell with vacuum): from 50 s (40 atoms, 9 k-points, bands at 20 k-points) to 3.4 min (64 atoms, 15 k-points, bands at 22 k-points) on 16 vCPUs (AMD EPYC), summing to 7.4 min.", "r²SCAN+rVV10 single point with band energies, 2 runs (8 atoms, bands at 1 k-point): 10 s (32 k-points) and 12 s (4×4×4 k-mesh) on 4 vCPUs (AMD EPYC).", "HSE06 single point with band energies (8 atoms, 4×4×4 k-mesh, bands at 3 k-points): 29 s on 16 vCPUs (AMD EPYC).", "HSE06 single point, 4 runs (cell with vacuum): from 5.9 min (24 atoms, 4 k-points) to 51 min (48 atoms, 6 k-points) on 16 vCPUs (AMD EPYC), summing to 99 min.", "HSE06 single point (48 atoms, 8 k-points, cell with vacuum): 56 min on 32 vCPUs (AMD EPYC).", "Together these used 77 vCPU-hours.", "These runs were for 6 cuts of its faces together."]}}